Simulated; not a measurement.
{"formula": "NH4H2PO4", "space_group": "P2_12_12_1", "property": "effective masses", "method": {"name": "r²SCAN+rVV10 without spin–orbit coupling or phonons, as the bare bands' conductivity masses, averaged over each edge's carriers at 300 K", "program": "The DFT code and BoltzTraP2 26.3.1"}, "notes": ["A carrier's mass is the harmonic mean over directions.", "The distance to the next band is the least at one k-point, among the states within 0.1 eV of the edge.", "Values are capped at 50 mₑ. A heavier mass is only rough, and the interpolation's noise can make it far too light.", "Coordinates of k are in the reciprocal axes of the conventional cell.", "The remaining notes are on the crystal's structure and ground state.", "A real form can lie above another if it is made at high pressure or temperature. DFT can also misrank two forms, as r²SCAN puts rutile above anatase, and hcp Co above bcc.", "In a crystal of molecules, the gap in r²SCAN+rVV10 was typically 35 to 45% narrower than by G₀W₀ in our tests."], "caution": "Some of these results are doubtful; see the notes after them.", "values": {"electron_mass_mₑ": 0.56, "electron_masses_by_direction_mₑ": {"along c": 0.55, "along a": 0.55, "along b": 0.57}, "electron_density_of_states_mass_mₑ": 0.55, "effective_density_of_conduction_states_at_300_K_per_cm3": 1e+19, "conduction_bottom_at": "Γ", "distance_to_the_next_conduction_band_eV": 1.95, "hole_mass_mₑ": 11, "hole_masses_by_direction_mₑ": {"along b": 6.4, "along a": 7.8, "along c": "over 50"}, "hole_density_of_states_mass_mₑ": 14, "effective_density_of_valence_states_at_300_K_per_cm3": 1.4e+21, "valence_top_at": "zone-boundary point k = (0.5, 0, 0.5)", "distance_to_the_next_valence_band_eV": 0.0}, "structure": {"cell": {"a": 6.929, "b": 7.76, "c": 8.605}, "sites": [["N", "4a", 0.1549, 0.2426, 0.1722], ["H", "4a", 0.0276, 0.2962, 0.2152], ["H", "4a", 0.0636, 0.4506, 0.8462], ["H", "4a", 0.1617, 0.2681, 0.0553], ["H", "4a", 0.1594, 0.1101, 0.1902], ["H", "4a", 0.1828, 0.6447, 0.008], ["H", "4a", 0.2292, 0.7025, 0.7278], ["P", "4a", 0.1533, 0.2286, 0.6943], ["O", "4a", 0.0295, 0.6418, 0.8661], ["O", "4a", 0.0992, 0.3233, 0.8508], ["O", "4a", 0.1826, 0.8928, 0.2237], ["O", "4a", 0.2123, 0.3817, 0.5837]], "relaxed_in": "r²SCAN+rVV10", "starting_structure": "a calculated one from the Materials Project"}, "ground_state": {"method": "r²SCAN+rVV10", "program": "dft", "energy_above_hull_meV_per_atom": 15, "magnetic_order": "none"}, "notes_on_the_results": {"notes": ["Holes, whose edge lies at the zone-boundary point k = (0.5, 0, 0.5): 6.43 mₑ along b, 7.85 along a and 550 along c, with a harmonic mean of 10.5. Their density-of-states mass, with all bands and valleys, is 14.3 mₑ. Two bands meet at the edge, to within 5 meV.", "The remaining notes are on the crystal's structure and ground state.", "The crystal lies 15 meV per atom above another structure of this formula, one from the Materials Project in space group Fdd2."], "on_the_method": {"known_error": "We have no test on crystals of molecules or on bands as narrow as its holes', whose masses depend strongly on the functional, and whose real carriers often hop as small polarons."}}, "run_times": {"this_property": ["r²SCAN+rVV10 single point with band energies, 6 runs (48 atoms, 24 k-points): from 9 s (bands at 1 k-point) to 55 s (bands at 320 k-points) on 16 vCPUs (Intel Xeon), summing to 3.3 min.", "BoltzTraP2, band interpolation and Boltzmann transport (48 atoms, 9 bands, 262 irreducible k-points): 3 s on 4 vCPUs (AMD EPYC).", "Together these used 54 vCPU-minutes."]}}